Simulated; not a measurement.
{"formula": "Na3NiF6", "space_group": "P2_1/c", "property": "a calculation that gave no result", "of": {"calculation": "magnetocrystalline anisotropy", "settings": {"functional": "r2SCAN", "self-consistent": false}}, "method": {"name": "magnetocrystalline anisotropy, for the crystal as relaxed in r²SCAN+U (U = 2.4 eV on Ni)", "program": "dft"}, "notes": ["The remaining notes are on the crystal's structure and ground state.", "A real form can lie above another if it is made at high pressure or temperature. DFT can also misrank two forms, as r²SCAN puts rutile above anatase, and hcp Co above bcc.", "In our tests on five chlorides and bromides, the gap in r²SCAN with a U was up to 1.5 eV too narrow. We have tested no fluoride, whose gap may be several eV too narrow.", "r²SCAN+U can choose the wrong magnetic order, or give one to a crystal that really has none."], "caution": "The crystal's structure or ground state is in some doubt; see the notes after the results.", "structure": {"cell": {"a": 5.42, "b": 5.683, "c": 9.458, "beta": 124.35}, "sites": [["Na", "2a", 0, 0, 0], ["Na", "4e", 0.2242, 0.0637, 0.7458], ["Ni", "2d", 0.5, 0, 0.5], ["F", "4e", 0.1615, 0.1792, 0.4448], ["F", "4e", 0.2588, 0.7235, 0.4286], ["F", "4e", 0.3946, 0.0549, 0.2736]], "relaxed_in": "r²SCAN+U (U = 2.4 eV on Ni)", "starting_structure": "a calculated one from the Materials Project"}, "ground_state": {"method": "r²SCAN+U", "program": "dft", "energy_above_hull_meV_per_atom": 12, "magnetic_order": "antiferromagnetic", "kind_of_order_is_decided_in_this_method": false}, "notes_on_the_results": {"notes": ["The anisotropy is not settled, since second variation couldn't be solved, and self-consistent runs alone aren't made for an order of so low a symmetry. The finest k-mesh has 64 points, with a smearing of 0.05 eV.", "The remaining notes are on the crystal's structure and ground state.", "The crystal lies 12 meV per atom above another structure of this formula, one from the Materials Project in space group P2_1/c, which starts out like this one and relaxes to a lower minimum.", "The magnetic order is undecided, since the lowest states are too close to rank with confidence."]}, "run_times": {"this_calculation": ["r²SCAN single point with force-theorem magnetic anisotropy, stopped by an error (20 atoms, 40 k-points, spin-polarised): 5.2 min on 16 vCPUs (AMD EPYC).", "r²SCAN single point, 2 runs (20 atoms, spin-polarised): 5.5 min (40 k-points) and 8.8 min (64 k-points) on 16 vCPUs (AMD EPYC).", "pymatgen, Ewald sums of magnetic dipoles: 1 s on 4 vCPUs (AMD EPYC).", "Together these used 5.2 vCPU-hours."]}}